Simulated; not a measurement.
{"formula": "Mn2As", "space_group": "Pm", "property": "orbital make-up of the electronic states", "method": {"name": "r²SCAN, with Löwdin's projections of the states", "program": "our DFT code", "known_error": "In our tests on 61 crystals, our DFT code and VASP agreed within 0.05 eV on a centre and 1 point on a share nine times in ten, but another choice of orbitals often changes a share by 10 to 60% of itself, and typically moves a centre by 0.1 eV, or by 0.3 for an early metal's d and 0.7 for a metal's p."}, "notes": ["Our DFT code projects the states on free atoms' orbitals, made orthogonal by Löwdin's method, and our own script averages over energy, so counts and shares are approximate.", "A shell's centre is the mean energy of the middle 80% of its filled states, over all its element's atoms, and its marks are the means around their 10% and 90% points. Its count includes its share of the bonds, so a formally empty shell has one too.", "Energies are from the Fermi level, and states are counted down to −12 eV, or −17 for As 4s and As 4p. A shell may have gaps between its marks, so its centre is a mean and needn't be a level. Weight in a distant band can pull a mark far out, and the centre too.", "Densities of states are of both spins, and are converged to about 5%, except beside narrow peaks and in dips. Those at the Fermi level are averaged over about 0.1 eV, so beside a steep edge they take in its tail.", "The rest of the states lies in shells that aren't named, such as most elements' outer s, or in no orbital, as between the atoms. Most metals' empty p shells aren't projected on, so their neighbours' counts and shares take in part of that weight.", "The remaining notes are on the crystal's structure and ground state.", "r²SCAN can give a metal moments that are too large, or that the real one lacks, and can choose the wrong order.", "r²SCAN's large moments on Mn made several metals' volumes over 5% too large in our tests."], "caution": "The crystal's structure or ground state is in some doubt; see the notes after the results.", "structure": {"cell": {"a": 6.475, "b": 3.769, "c": 6.492, "beta": 119.52}, "sites": [["Mn", "1a", 0, 0, 0], ["Mn", "1a", 0.237, 0, 0.7268], ["Mn", "1a", 0.4989, 0, 0.2386], ["Mn", "1b", 0.2468, 0.5, 0.4024], ["Mn", "1b", 0.6552, 0.5, 0.9811], ["Mn", "1b", 0.8378, 0.5, 0.5988], ["As", "1a", 0.5811, 0, 0.6513], ["As", "1a", 0.909, 0, 0.3224], ["As", "1b", 0.2496, 0.5, 0.9908]], "relaxed_in": "r²SCAN", "starting_structure": "a calculated one from the Materials Cloud three-dimensional crystals database, as copied in the data set Massive Atomic Diversity"}, "values": {"filled_shells": {"Mn 3d": {"electrons_per_atom": 5.6, "centre_eV": -3.33, "lower_mark_eV": -5.2, "upper_mark_eV": -1.2}, "As 4s": {"electrons_per_atom": 1.7, "centre_eV": -12.59, "lower_mark_eV": -13.4, "upper_mark_eV": -8.3}, "As 4p": {"electrons_per_atom": 4.2, "centre_eV": -4.73, "lower_mark_eV": -6.9, "upper_mark_eV": -1.7}}, "states_at_the_fermi_level_per_eV_per_atom": 0.49, "mean_states_per_eV_per_atom_in_ranges_from_the_fermi_level": {"−1.5 to 0 eV": 0.41, "−0.3 to 0 eV": 0.45, "0 to 0.3 eV": 0.58, "0 to 1.5 eV": 0.87}, "shares_at_the_fermi_level_percent": {"Mn 3d": 76, "As 4p": 6, "As 4s": 1, "the rest": 17}, "states_at_the_fermi_level_per_eV_per_atom_of_its_element": {"Mn 3d": 0.56, "As 4s": 0.01, "As 4p": 0.085}}, "ground_state": {"method": "r²SCAN", "program": "our DFT code", "energy_above_hull_meV_per_atom": 40, "magnetic_order": "antiferromagnetic", "kind_of_order_is_decided_in_this_method": false}, "notes_on_the_results": {"notes": ["Within 1.5 eV of the Fermi level the density of states, per eV and atom and averaged over about 0.1 eV, is highest (1.32) at +1.10 eV. Within 1.5 eV of the Fermi level it is lowest (0.32) at −1.05 eV.", "The remaining notes are on the crystal's structure and ground state.", "The crystal's relaxation began in space group P-62m with 9 atoms in the primitive cell, and didn't keep that symmetry.", "The crystal lies 40 meV per atom above another structure of this formula, a measured one (COD 9008324) in space group P4/nmm.", "The magnetic order is undecided, since the lowest states are too close to rank with confidence."]}, "run_times": {"this_property": ["Our DFT code, r²SCAN single point with density of states (18 atoms, 240 k-points, 1,020-point k-mesh for the density of states, spin-polarised): 3.2 min on 16 vCPUs (AMD EPYC)."]}}